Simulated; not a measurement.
{"formula": "Cu3S2", "space_group": "Cm", "property": "electric field gradients and quadrupole couplings", "method": {"name": "r²SCAN", "program": "dft", "known_error": "In our tests on 74 crystals, 83 quadrupole couplings of various elements lay typically 10% from the measured ones, and within 25% four times in five, though small ones can be far off."}, "notes": ["The gradients are for atoms at rest. Vzz is the tensor's principal value of largest size. A coupling is the size of eQVzz/h, for the isotope's tabulated quadrupole moment Q (Stone, IAEA, INDC(NDS)-0833, 2021). A site's number counts its element's sites in the structure's order."], "caution": "Some of these results are doubtful; see the notes after them.", "structure": {"cell": {"a": 6.739, "b": 3.757, "c": 6.643, "beta": 107.45}, "sites": [["Cu", "2a", 0, 0, 0], ["Cu", "2a", 0.1247, 0, 0.6755], ["Cu", "2a", 0.5188, 0, 0.4086], ["S", "2a", 0.1709, 0, 0.3487], ["S", "2a", 0.65, 0, 0.8692]], "relaxed_in": "r²SCAN", "starting_structure": "a calculated one from the Alexandria database"}, "values": {"sites": {"Cu1": {"Vzz_1e21_V_per_m2": -4.16, "asymmetry": 0.52, "Vzz_axis": "towards a neighbouring S", "isotope": "63Cu", "quadrupole_coupling_size_MHz": 22.1, "highest_NQR_line_MHz": 11.5}, "Cu2": {"Vzz_1e21_V_per_m2": 3.68, "asymmetry": 0.15, "Vzz_axis": "at 83° to its shortest bond (to S)", "isotope": "63Cu", "quadrupole_coupling_size_MHz": 19.6, "highest_NQR_line_MHz": 9.82}, "Cu3": {"Vzz_1e21_V_per_m2": 5.12, "asymmetry": 0.26, "Vzz_axis": "at 74° to its shortest bond (to S)", "isotope": "63Cu", "quadrupole_coupling_size_MHz": 27.2, "highest_NQR_line_MHz": 13.8}, "S1": {"Vzz_1e21_V_per_m2": 2.31, "asymmetry": 0.26, "isotope": "33S", "quadrupole_coupling_size_MHz": 3.87, "highest_NQR_line_MHz": 1.96}, "S2": {"Vzz_1e21_V_per_m2": 5.12, "asymmetry": 0.82, "isotope": "33S", "quadrupole_coupling_size_MHz": 8.6, "highest_NQR_line_MHz": 4.76}}}, "ground_state": {"method": "r²SCAN", "program": "dft", "energy_above_hull_meV_per_atom": 22, "magnetic_order": "none"}, "notes_on_the_results": {"notes": ["By Löwdin's projections, Cu1's d orbitals hold 9.73 electrons, and dxy + dx²−y² − (dxz + dyz)/2 − dz² is 0.00, with z along the axis of Vzz; Cu2's d orbitals hold 9.73 electrons, and dxy + dx²−y² − (dxz + dyz)/2 − dz² is −0.15, with z along the axis of Vzz; Cu3's d orbitals hold 9.72 electrons, and dxy + dx²−y² − (dxz + dyz)/2 − dz² is −0.06, with z along the axis of Vzz. These counts move charge from anions to cations, so they compare only between sites with like neighbours, and to about 0.03 electron. A positive imbalance makes Vzz more positive, but uneven p orbitals, which aren't counted, often outweigh it.", "At S1 and S2, a coarser mesh of k-points may change the gradient by up to a quarter, or by 0.04 × 10²¹ V/m² where it is small.", "Where the asymmetry is near 1, Vzz's sign and axis say little.", "The remaining notes are on the crystal's structure and ground state.", "The crystal lies 22 meV per atom above another structure of this formula, one built by analogy with a form of Cu₃Se₂, in space group P-42_1m."]}, "run_times": {"this_property": ["r²SCAN single point with electric field gradients, 2 runs (5 atoms): 16 s (2,312 k-points) and 42 s (5,324 k-points) on 16 vCPUs (AMD EPYC).", "r²SCAN single point (5 atoms, 1,183 k-points): 48 s on 4 vCPUs (AMD EPYC).", "Together these used 19 vCPU-minutes."]}}